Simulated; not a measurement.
{"formula": "CsRbBi", "space_group": "R3m", "property": "Bader charges", "method": {"name": "r²SCAN+rVV10, with Bader's analysis of the density", "program": "our DFT code", "known_error": "In our tests on over 100 crystals, our DFT code's and VASP's mean charges of an element differed by 0.01 e in the median, and by about 0.3 e at most, in perchlorates, where our DFT code's match a calculation with all the electrons."}, "notes": ["A Bader charge is not an oxidation state: in a salt it's usually smaller, and in an alloy it also counts how the atoms share the space.", "Our own script averages the atoms' charges, and gives any maximum of the density on a bond between two like atoms of a non-metal or metalloid to those atoms.", "The values leave out spin–orbit coupling.", "The remaining notes are on the crystal's structure and ground state.", "Without spin–orbit coupling, the gap in r²SCAN+rVV10 of a compound of Pb, Bi or Po can be far wider than the real one, as it is in PbTe and Bi₂Te₃.", "With spin–orbit coupling a gap in r²SCAN+rVV10 is usually too narrow, so it needn't be nearer the real one than the gap without."], "structure": {"cell": {"a": 6.359, "c": 25.525}, "sites": [["Cs", "3a", 0, 0, 0], ["Cs", "3a", 0, 0, 0.1492], ["Rb", "3a", 0, 0, 0.4381], ["Rb", "3a", 0, 0, 0.5905], ["Bi", "3a", 0, 0, 0.7354], ["Bi", "3a", 0, 0, 0.8572]], "relaxed_in": "r²SCAN+rVV10", "starting_structure": "a calculated one from the Alexandria database"}, "values": {"mean_charges_e": {"Cs": 0.62, "Rb": 0.7, "Bi": -1.33}, "mean_basin_volumes_Å3": {"Cs": 43.1, "Rb": 33.9, "Bi": 65.9}}, "ground_state": {"method": "r²SCAN+rVV10", "program": "our DFT code", "energy_above_hull_meV_per_atom": 23, "magnetic_order": "none"}, "notes_on_the_results": {"notes": ["The basins leave out 4% of the cell, where the density is under 0.001 electrons per bohr³.", "The remaining notes are on the crystal's structure and ground state.", "Spin–orbit coupling takes the ground state's density of states at the Fermi level from 0.00 to 0.20 per eV per atom."]}, "run_times": {"this_property": ["Our DFT code, r²SCAN+rVV10 single point with Bader charges (6 atoms, 196 k-points): 31 s on 4 vCPUs (Intel Xeon)."]}}